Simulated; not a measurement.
{"formula": "MnAlGe", "space_group": "P4/nmm", "property": "dilute substitutional solute", "of": {"solute": "B", "on_the_site_of": "Ge"}, "method": {"name": "r²SCAN supercell, relaxed in a fixed cell and corrected for its strain", "program": "dft", "known_error": "In pure non-magnetic metals, plain r²SCAN missed 22 measured heats of solution by 0.13 eV on average and up to 0.5, 32 changes of volume by 0.6 Å³ and up to 3.8, with transition metals' the worst, and 18 bindings with a vacancy by 0.07 eV and up to 0.2, and all three heats at saturation were 0.3 to 0.7 eV too high; no compound was checked; no magnet was checked in this functional."}, "notes": ["One atom of B took the place of one of Ge in a ferromagnetic supercell of 48 atoms that repeats every 9.8 Å, and the atoms were relaxed in the fixed cell.", "The remaining notes are on the crystal's structure and ground state.", "r²SCAN can give a metal moments that are too large, or that the real one lacks, and can choose the wrong order."], "values": {"replaces": "Ge", "heat_of_solution_from_its_element_eV": 0.97, "chemical_potential_of_the_replaced_atom_for_that_heat_from_its_element_eV": 0.0, "heat_of_solution_at_saturation_eV": 1.42, "change_of_volume_Å3_per_solute_atom": -13.2, "solute_moment_μB": -0.2}, "structure": {"origin_choice": 2, "cell": {"a": 3.859, "c": 5.981}, "sites": [["Mn", "2a", 0.75, 0.25, 0], ["Al", "2c", 0.25, 0.25, 0.2997], ["Ge", "2c", 0.25, 0.25, 0.7182]], "relaxed_in": "r²SCAN", "starting_structure": "a measured one from the Crystallography Open Database"}, "ground_state": {"method": "r²SCAN", "program": "dft", "energy_above_hull_meV_per_atom": 20, "magnetic_order": "ferromagnetic"}, "notes_on_the_results": {"notes": ["Its heat of solution on Ge is 0.97 eV, counted from α-rhombohedral B (space group R-3m). That is for the growth of the host that favours the solute most, with a chemical potential, counted from the element at 0 K, of 0.00 eV for Ge, in equilibrium with elemental Ge. At saturation the heat on Ge is 1.42 eV, with chemical potentials, counted from the elements at 0 K, of −0.45 eV for B and 0.00 eV for Ge, in equilibrium with elemental Ge, solid MnAl from the Materials Project, solid Mn₃Al₅ from Alexandria and solid MnB from the Materials Project. That heat depends on how stable solid Mn₃Al₅ really is, for which only a predicted structure was used. The higher the heat at saturation, the less dissolves there. The other elements' sites weren't calculated, and may be cheaper.", "Relaxing moves the nearest atoms: 5 Al by 0.22 to 0.33 Å inwards; 4 Mn by 0.05 Å inwards. The B ends 0.21 Å off the site, and as nearest neighbours has 4 Mn at 2.38 Å and 5 Al at 2.38 to 2.53 Å. By the cell's stress and the host's bulk modulus, each atom of B would shrink the crystal by 13.2 Å³, or 89% of a mean atom's volume. For the fixed cell's strain, 0.06 eV has been taken off its energy there. For a large misfit, larger cells changed the heats by up to 0.2 eV in our three tests, and may change them by more. The B has a moment of 0.17 μB, against the host's. It changes the crystal's net moment by −0.41 μB.", "No site between the atoms was calculated, and B usually prefers one in a metal. The cell was relaxed again after the B had been pushed 0.3 Å off its place, so that no symmetry could hold it. That gained no more than 0.02 eV. A lower form may still have been missed. Zero-point motion and the entropy of vibrations are left out."]}, "run_times": {"this_property": ["Choice of a supercell: 4 s on 16 vCPUs (AMD EPYC).", "r²SCAN single point (6 atoms, 1,536 k-points, spin-polarised): 21 s on 4 vCPUs (Intel Xeon 6975P-C).", "r²SCAN single point, 2 runs (6 atoms, 1,536 k-points, spin-polarised): 19 to 20 s each on 4 vCPUs (AMD EPYC).", "r²SCAN single point (48 atoms, 192 k-points, spin-polarised): 1.7 min on 16 vCPUs (AMD EPYC).", "r²SCAN relaxation in a fixed cell, 3 runs (48 atoms, 3×3×3 k-mesh, spin-polarised): from 39 s (4 steps) to 2.3 min (6 steps) on 16 vCPUs (AMD EPYC), summing to 3.8 min.", "Together these used 93 vCPU-minutes.", "Its runs, timed or not, include those on the perfect crystal, but not any shared ones behind its elements' energies and its competing phases."]}}